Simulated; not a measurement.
{"guest": "Ge", "face": "ScSi(010)", "about": "Ge in place of Sc, from the face inwards. That bears on whether it gathers at the face of a growing film of ScSi, or is buried in it. The face was cut from the crystal with a = 3.98, b = 9.87, c = 3.66 Å, with Sc outermost.", "method": "Plane-wave PAW DFT in VASP 6.6.1, with its usual datasets at 450 eV. rev-vdW-DF2 made the structures, from the proposals of the learned potential PET-MAD. RPBE, BEEF-vdW and r²SCAN+rVV10 are single points on those, with all lengths scaled to each one's own lattice. The face is an ideal one, in a small cell with no other defect, and energies are electronic unless they say otherwise. The slab is Sc24Si24, 12.5 Å thick with its lowest 16 atoms held, in a cell of 0.58 nm² by 26.1 Å. Its k-mesh is 3×3 for structures and 4×4 shifted for energies, which are extrapolated from a Gaussian smearing of 0.2 eV, and have a dipole correction. The slab's runs have no spin, and each state was tested for a magnet from one start in rev-vdW-DF2. Against rev-vdW-DF2's, lengths are +1.2% in RPBE, +0.1% in BEEF-vdW, +0.2% in r²SCAN+rVV10. The guest is counted from solid Ge, and the atom that it replaces from solid Sc, which needn't be in equilibrium with this compound.", "search": "One Sc atom was replaced in each of 3 of its planes. At each site, PET-MAD relaxed 32 starts up to 1.5 Å off the site, and DFT the lowest one or two that stayed within 2.4 Å of it and left the other atoms on theirs. Any structure in which whole planes of the film had slid was set aside, even if lower, since these values are for the unfaulted film. The guest may be lower between the atoms, on top of the face, or where a neighbour has filled the site, none of which is sought here, and nor is any barrier.", "known_errors": ["Our check against measurements, mostly quoted ones, had only lone atoms in pure metals, with no halogen and only two on a lattice site. It added the interstitials' zero-point energies. For the deepest H's energy against the enthalpy of solution in the bulk, in 14 cases (H), rev-vdW-DF2 was off by a mean 0.11 eV (24% of their mean size), and by 21% in the changes between them, which met our mark. The first figure is 42% in RPBE, 52% in BEEF-vdW and 23% in r²SCAN+rVV10. For the face's state against the deepest, beside the enthalpy of segregation, in 15 cases (C, S, Si and H), rev-vdW-DF2 was off by a mean 0.29 eV (23% of their mean size), and by 56% in the changes between them, which missed our mark. The first figure is 25% in RPBE, 25% in BEEF-vdW and 30% in r²SCAN+rVV10. Those on a lattice site were off by 0.70 eV (50%) and 0.75 eV (79%), against measurements that we had marked beforehand as weak.", "In random samples, the differences between a case's states and tops moved by a mean 0.01 eV (1% of their mean size) and at most 0.10 eV, in 174 cases, with two more k-points each way in rev-vdW-DF2. Lone atoms' formation energies then moved by a mean 0.01 eV (1% of their mean size) and at most 0.14 eV, in 171 cases. The Bader charges' grid wasn't tested.", "Our DFT code, a second code with its own datasets, differed on the energies between states and tops by a mean 0.02 eV (1% of their mean size) and at most 0.14 eV, in 122 cases, and in r²SCAN+rVV10 by a mean 0.02 eV (1% of their mean size) and at most 0.15 eV, in 122 cases. It didn't repeat the formation energies.", "On lattice sites, a larger slab moved those differences in rev-vdW-DF2 by a mean 0.11 eV (13% of their mean size) and at most 0.53 eV, in 18 cases, and the formation energies by a mean 0.09 eV (5% of their mean size) and at most 0.59 eV, in 20 cases.", "Between the atoms, a larger slab moved those differences in rev-vdW-DF2 by a mean 0.08 eV (4% of their mean size) and at most 0.37 eV, in 9 cases, and the formation energies by a mean 0.05 eV (4% of their mean size) and at most 0.20 eV, in 9 cases.", "With three times the starts, on the same potential, 1 of 119 states and 1 of 15 tops were new or over 0.05 eV lower."], "sites": [{"site_under_the_outermost_atoms_Å": 0.0, "the_guest_lies": "in the site", "formation_energy_eV": {"rev-vdW-DF2": 1.94, "RPBE": 1.84, "BEEF-vdW": 1.95, "r²SCAN+rVV10": 2.3, "range": "0.46 eV, 23% of their mean size", "signs": "agree"}, "energy_over_that_at_4.8_Å_eV": {"rev-vdW-DF2": -1.19, "RPBE": -1.19, "BEEF-vdW": -1.22, "r²SCAN+rVV10": -1.28, "range": "0.09 eV, 7% of their mean size", "signs": "agree"}, "in_rev-vdW-DF2": {"move_off_the_site_Å": 0.07, "height_over_the_clean_face's_outermost_atoms_Å": -0.07, "nearest_neighbours_Å": {"Si": [2.77, 2.77, 2.77, 2.77, 2.86, 2.86], "Sc": [3.08, 3.08]}, "bader_charge_e": -0.03, "largest_move_of_a_film_atom_Å": 0.07, "it_and_its_neighbours_Å": "Ge 0.00 0.00 -0.07; Si 2.02 1.85 -0.43; Si 2.02 -1.85 -0.43; Si -2.03 1.85 -0.43; Si -2.03 -1.85 -0.43; Si 2.03 0.00 -2.07; Si -2.04 0.00 -2.07; Sc 0.00 1.78 -2.59; Sc 0.00 -1.78 -2.59"}}, {"site_under_the_outermost_atoms_Å": 2.6, "the_guest_lies": "in the site", "formation_energy_eV": {"rev-vdW-DF2": 2.93, "RPBE": 2.81, "BEEF-vdW": 2.96, "r²SCAN+rVV10": 3.34, "range": "0.53 eV, 18% of their mean size", "signs": "agree"}, "energy_over_that_at_4.8_Å_eV": {"rev-vdW-DF2": -0.21, "RPBE": -0.22, "BEEF-vdW": -0.2, "r²SCAN+rVV10": -0.24, "range": "0.04 eV, 18% of their mean size", "signs": "agree"}, "in_rev-vdW-DF2": {"move_off_the_site_Å": 0.25, "height_over_the_clean_face's_outermost_atoms_Å": -2.88, "nearest_neighbours_Å": {"Si": [2.61, 2.85, 2.85, 2.85, 2.86]}, "bader_charge_e": -0.14, "largest_move_of_a_film_atom_Å": 0.17, "it_and_its_neighbours_Å": "Ge 0.00 0.00 -2.88; Si 0.00 0.01 -5.49; Si -2.01 -1.83 -2.03; Si 2.02 -1.83 -2.03; Si -2.01 1.84 -2.03; Si 2.02 1.84 -2.03"}}, {"site_under_the_outermost_atoms_Å": 4.8, "the_guest_lies": "in the site", "formation_energy_eV": {"rev-vdW-DF2": 3.13, "RPBE": 3.03, "BEEF-vdW": 3.17, "r²SCAN+rVV10": 3.58, "range": "0.55 eV, 17% of their mean size", "signs": "agree"}, "in_rev-vdW-DF2": {"move_off_the_site_Å": 0.2, "height_over_the_clean_face's_outermost_atoms_Å": -4.63, "nearest_neighbours_Å": {"Si": [2.65, 2.8, 2.81, 2.85, 2.86, 3.15, 3.16]}, "bader_charge_e": -0.09, "largest_move_of_a_film_atom_Å": 0.1, "it_and_its_neighbours_Å": "Ge 0.00 0.00 -4.63; Si 0.00 0.04 -1.97; Si -2.00 -1.79 -5.42; Si 2.02 -1.79 -5.42; Si -1.99 1.88 -5.42; Si 2.01 1.88 -5.42; Si -2.03 0.05 -7.04; Si 2.05 0.05 -7.04"}}], "doubts": ["Some of these results are doubtful; see the notes after them."], "notes_on_the_results": {"doubts": ["The state at 0.0 Å may be a magnet, as its test with spin gave no usable energy.", "The state at 2.6 Å may be a magnet, as its test with spin gave no usable energy.", "The state at 4.8 Å may be a magnet, as its test with spin gave no usable energy."]}, "run_times": ["rev-vdW-DF2 single points on a crystal at several volumes in VASP, 3 runs (2 to 4 atoms): 442 to 756 s each on 16 vCPUs (AMD EPYC).", "RPBE single points on a crystal at several volumes in VASP, 3 runs (2 to 4 atoms): 40 to 237 s each on 16 vCPUs (AMD EPYC).", "BEEF-vdW single points on a crystal at several volumes in VASP, 3 runs (2 to 4 atoms): 414 to 801 s each on 16 vCPUs (AMD EPYC, Intel Xeon).", "r²SCAN+rVV10 single points on a crystal at several volumes in VASP, 3 runs (2 to 4 atoms): 207 to 716 s each on 16 vCPUs (AMD EPYC, Intel Xeon).", "a search with the learned potential PET-MAD, 4 runs (48 atoms): 38 to 42 s each on 16 vCPUs (AMD EPYC).", "rev-vdW-DF2 relaxation of a slab in VASP, with the learned potential PET-MAD choosing the steps, 6 runs (48 atoms): 466 to 950 s each on 16 vCPUs (AMD EPYC, Intel Xeon).", "rev-vdW-DF2 single point on a slab in VASP, with Bader's charges by critic2, 4 runs (48 atoms): 382 to 586 s each on 16 vCPUs (AMD EPYC, Intel Xeon).", "RPBE, BEEF-vdW and r²SCAN+rVV10 single points on a slab in VASP, 4 runs (48 atoms): 854 to 1,598 s each on 16 vCPUs (AMD EPYC, Intel Xeon).", "rev-vdW-DF2 test for spin in VASP, 4 runs (48 atoms): 950 to 1,520 s each on 16 vCPUs (AMD EPYC, Intel Xeon)."]}